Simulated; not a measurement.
{"formula": "FrKI2", "space_group": "R-3m", "property": "refractive index and optical absorption", "method": {"name": "r²SCAN with spin–orbit coupling, by independent particles, with the shift that would give HSE06's gap without the coupling, and without excitons, local fields or phonons", "program": "dft", "known_error": "In our tests it missed 15 measured gaps of compounds of Tl, Pb or Bi by 0.4 eV on average, mostly too low, and eight refractive indices were 4% too high."}, "notes": ["Each transition is smeared by 0.1 eV, which limits how well an onset is placed.", "The onsets rest on HSE06's gap, which is too narrow in such halides, and leave out excitons, which lower a real edge and so take back part of that error. In our tests on five, that gap lay from 1.5 eV under the measured edge of absorption to 0.3 above it.", "The remaining notes are on the crystal's structure and ground state.", "Nearly all the compounds of Fr from which the hull is built are copies of like elements' compounds, so a missing competing phase is likelier than usual.", "The gap of a halide in r²SCAN+rVV10 is typically 25 to 35% too narrow, by our tests.", "With spin–orbit coupling a gap in r²SCAN+rVV10 is usually too narrow, so it needn't be nearer the real one than the gap without."], "values": {"refractive_index_at_long_wavelengths": 1.74, "electronic_permittivity": 3.01, "refractive_index_at_589_nm": 1.78, "refractive_index_at_589_nm_by_polarisation": {"across c": 1.77, "along c": 1.79}, "birefringence_at_long_wavelengths": 0.011, "birefringence_at_589_nm": 0.013, "abbe_number": 25, "onset_of_direct_absorption_at_1_per_μm_eV": 4.36, "onset_above_band_gap_eV": 0.04, "onset_of_direct_absorption_at_10_per_μm_eV": 5.22, "direct_absorption_at_589_nm_per_μm": 0, "efficiency_of_an_ideal_solar_cell_0.5_μm_thick_by_direct_absorption_percent": 0.0}, "structure": {"cell": {"a": 5.177, "c": 26.215}, "sites": [["Fr", "3a", 0, 0, 0], ["K", "3b", 0, 0, 0.5], ["I", "6c", 0, 0, 0.2393]], "relaxed_in": "r²SCAN+rVV10", "starting_structure": "a guess, made by putting other elements into another crystal's structure, with its cell estimated from like compounds, by learned potentials and a fit to DFT's volumes"}, "ground_state": {"method": "r²SCAN+rVV10", "program": "dft", "energy_above_hull_meV_per_atom": 38, "magnetic_order": "none"}, "notes_on_the_results": {"notes": ["Every transition is moved up by 0.40 eV, which without the coupling would make the least direct gap 4.65 eV, as in HSE06. The coupling narrows r²SCAN's least direct gap by 0.32 eV, to 3.92 eV, which the shift makes 4.32 eV. It narrows r²SCAN's band gap by 0.32 eV, and the same change turns the 4.65 eV in HSE06 into 4.32 eV.", "The polarisations' onsets lie close together: their spread, from where one reaches 1 per μm to where all do, is 0.04 eV.", "Up to 11 eV, the mean ε₂, smoothed by 0.1 eV, has peaks of 3.9 at 7.1 eV and 4.9 at 8.2 eV.", "Without the coupling, by the same functional and shift, absorption would reach 1 per μm at 4.66 eV, which is 0.01 eV above its band gap of 4.65 eV; the index at 589 nm would be 1.77; the Abbe number would be 26.6; a film's efficiency would be 0.0%."]}, "run_times": {"this_property": ["r²SCAN single point, 2 runs (4 atoms): 6 s (49 k-points) and 16 s (196 k-points) on 4 vCPUs (Intel Xeon).", "r²SCAN single point with band energies, 2 runs (4 atoms, 49 k-points): 5 s (bands at 3 k-points) and 9 s (bands at 35 k-points) on 4 vCPUs (Intel Xeon).", "HSE06 single point (4 atoms, 32 k-points): 7 s on 16 vCPUs (Intel Xeon).", "r²SCAN+SOC single point with band energies (4 atoms, 49 k-points, with a search for the band edges over many further k-points): 34 s on 16 vCPUs (Intel Xeon).", "r²SCAN+SOC single point with independent-particle optics (4 atoms, 108 k-points, 6,912-point k-mesh for the optics, 68 empty bands): 25 min on 16 vCPUs (Intel Xeon).", "r²SCAN single point with independent-particle optics (4 atoms, 108 k-points, 6,912-point k-mesh for the optics, 34 empty bands): 2.1 min on 16 vCPUs (Intel Xeon).", "r²SCAN single point with independent-particle optics (4 atoms, 108 k-points, 34 empty bands, k·p interpolation between the k-points): 3.3 min on 4 vCPUs (Intel Xeon).", "Together these used 7.8 vCPU-hours."]}}